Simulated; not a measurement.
{"material": "amorphous Ge₀.₉Zr₀.₁O₂ on monolayer WSe₂", "family": "amorphous insulators on monolayer channels", "design": {"channel": "WSe2", "host": "Ge", "guest": "Zr", "share": 0.1, "nitrogen": 0}, "what": "one periodic stack of amorphous Ge₀.₉Zr₀.₁O₂ and monolayer WSe₂, with two interfaces", "formula": "W12Zr4Ge40H8O92Se24", "method": "A stack is periodic, with one perfect trigonal prismatic sheet of 12 formula units between the two faces of a film of the insulator. The film was melted and quenched alone by the learned potential PET-MAD, with every mass set to 25 u, and four hydrogens on each face, which extra anions balance (two H₂O in an oxide). Restraints kept it within 21 Å, the anions apart, and each hydrogen on an anion near its face. That potential, with D3's dispersion, laid the sheet on the film and set the stack's height. Then r²SCAN+rVV10 relaxed its atoms for up to about eight steps at Γ, and r²SCAN at one other k-point lined up the sheet and the film's middle by the potentials at their atoms. The insulator's edges are medians over 6 cells of the glass alone, which PET-MAD quenched and r²SCAN relaxed. They are from PBE0 with 1/ε∞ of exact exchange, in one snapshot of PET-MAD's zero-point and 300 K vibrations. The sheet is cut from the 2H crystal, as r²SCAN+rVV10 relaxes that. Its edges are the free sheet's in HSE06, each moved as spin–orbit coupling moves r²SCAN's. The code is our DFT code, but for the crystal, the spin–orbit shifts and the glass's ε∞, which are VASP's.", "check_against_measurements": {"summary": "This method failed its check, against 20 barriers for holes by photoemission on MoS₂ and WS₂ of one or more layers. A change of insulator was 1.31 eV off (root mean square), where 0.5 was allowed and predicting no change gives 1.28. The values were 1.0 eV off, and the worst, one each of TiO₂ and ZnO, 2.5 eV. Three changes of channel on silica were 0.95 eV off, against 0.57. Six conduction edges by internal photoemission were from 0.4 eV too low to 1.4 eV too high. These figures are from before hydrogen was tethered to the anions in the melt. The channel's gap, which the barrier for electrons subtracts, is unchecked, as are the density, the permittivity and the bonds.", "properties": {}}, "caveats": ["The barriers rest on the dipoles of the film's faces, which the potential and the assumed amount of hydrogen set, and the standard errors leave that out. The potential feels no long-range field, and nothing keeps a film unpolarised. So a stack's barriers are for the film's middle, between faces whose own can differ by 2 eV. An insulator that is grown on a sheet may meet it quite differently, and its screening of the sheet's gap isn't included.", "A stack has a gap if r²SCAN gives it over 0.3 eV at its one k-point. The others are averaged in, and the mean is unsound if they are the majority.", "By our own rule, a cell is partly crystallised if its cations' strongest Bragg peak is over half a perfect crystal's. Glassy ones have 0.15 to 0.4 of it, and some lie between.", "The hybrid's gaps of these glasses can miss those of real films by about 2 eV either way. Silica's is 9.9 eV against a measured 8.9 (Afanas'ev and Stesmans, 2000).", "The quick quench leaves defects in some films, such as molecules of water, or silicon with under four anions."], "this_stack": {"electron_barrier_ev": -0.267, "hole_barrier_ev": 5.029, "r2scan_gap_at_one_k_point_ev": 1.23}, "mean_of_all_stacks": {"electron_barrier_ev": 0.016, "hole_barrier_ev": 4.746, "percent_with_a_gap": 100.0}, "partly_crystallised": false, "strongest_bragg_peak_of_the_cations": 0.189, "closest_pair_across_without_hydrogen": {"atoms": "Se–O", "angstrom": 3.01}, "hydrogens_on_no_anion": 0, "quench_ps": 14.7, "structure_from_learned_potential": {"lattice_angstrom": [[11.424, 0.0, 0.0], [-5.712, 9.894, 0.0], [0.0, 0.0, 28.101]], "sites_fractional": [["W", 0.1871, 0.6877, 0.0588], ["Se", 0.8536, 0.3535, 0.9997], ["Se", 0.8531, 0.3544, 0.1181], ["W", 0.3536, 0.0215, 0.0594], ["Se", 0.0209, 0.6874, 0.9993], ["Se", 0.0208, 0.6873, 0.1178], ["W", 0.1873, 0.1876, 0.0591], ["Se", 0.854, 0.8545, 0.9995], ["Se", 0.8543, 0.8538, 0.1176], ["W", 0.3532, 0.5207, 0.0586], ["Se", 0.0191, 0.1868, 0.0007], ["Se", 0.0203, 0.1873, 0.1181], ["W", 0.5196, 0.8543, 0.0585], ["Se", 0.1864, 0.5202, 0.9997], ["Se", 0.187, 0.5211, 0.1181], ["W", 0.521, 0.3545, 0.0591], ["Se", 0.1876, 0.0215, 0.9998], ["Se", 0.1863, 0.0209, 0.1184], ["W", 0.6874, 0.6876, 0.0585], ["Se", 0.3547, 0.3544, 0.0003], ["Se", 0.354, 0.3547, 0.1181], ["W", 0.8528, 0.0202, 0.0592], ["Se", 0.52, 0.6873, 0.9993], ["Se", 0.5197, 0.6875, 0.1171], ["W", 0.6864, 0.1874, 0.0592], ["Se", 0.3535, 0.8559, 0.0003], ["Se", 0.3536, 0.8542, 0.1183], ["W", 0.8542, 0.521, 0.0586], ["Se", 0.5202, 0.1875, 1.0], ["Se", 0.5204, 0.1884, 0.1184], ["W", 0.0208, 0.8539, 0.0587], ["Se", 0.6872, 0.5207, 0.9993], ["Se", 0.6883, 0.5217, 0.1176], ["W", 0.0198, 0.3544, 0.0592], ["Se", 0.6871, 0.021, 0.9997], ["Se", 0.6853, 0.0196, 0.1178], ["O", 0.6582, 0.5221, 0.6021], ["O", 0.3503, 0.0017, 0.3366], ["O", 0.708, 0.6483, 0.2976], ["O", 0.6226, 0.5338, 0.7939], ["O", 0.5501, 0.3898, 0.328], ["O", 0.1358, 0.2696, 0.8134], ["Ge", 0.7982, 0.7307, 0.2474], ["Ge", 0.3079, 0.8526, 0.7851], ["Ge", 0.2409, 0.9446, 0.48], ["O", 0.3173, 0.2494, 0.2649], ["O", 0.7547, 0.0575, 0.6758], ["O", 0.8941, 0.6622, 0.2253], ["Ge", 0.972, 0.5607, 0.6189], ["O", 0.3183, 0.376, 0.4467], ["O", 0.2908, 0.1077, 0.6938], ["Ge", 0.6278, 0.515, 0.6637], ["O", 0.1677, 0.8585, 0.8086], ["O", 0.6215, 0.1889, 0.2286], ["O", 0.6065, 0.4379, 0.4571], ["Ge", 0.4028, 0.0815, 0.3922], ["Ge", 0.248, 0.6322, 0.8562], ["O", 0.5638, 0.1866, 0.4148], ["Ge", 0.9675, 0.4629, 0.8099], ["Zr", 0.2288, 0.9156, 0.6825], ["Ge", 0.014, 0.3849, 0.2863], ["Ge", 0.1816, 0.2334, 0.2977], ["O", 0.0427, 0.8793, 0.6743], ["O", 0.8137, 0.4974, 0.5201], ["O", 0.0217, 0.5055, 0.2441], ["Ge", 0.0173, 0.7722, 0.4042], ["O", 0.0855, 0.8925, 0.4497], ["O", 0.3231, 0.1676, 0.5999], ["O", 0.4136, 0.522, 0.2794], ["Ge", 0.2349, 0.2543, 0.4041], ["O", 0.0776, 0.2776, 0.2652], ["O", 0.0132, 0.5432, 0.6769], ["O", 0.0719, 0.5627, 0.8568], ["O", 0.7669, 0.5803, 0.7034], ["O", 0.527, 0.3399, 0.6737], ["O", 0.8002, 0.7211, 0.4926], ["O", 0.6463, 0.8575, 0.4384], ["O", 0.6756, 0.7717, 0.854], ["Ge", 0.536, 0.872, 0.5524], ["O", 0.2915, 0.1407, 0.4025], ["Ge", 0.4697, 0.4578, 0.4771], ["Ge", 0.7403, 0.1551, 0.2537], ["O", 0.8258, 0.4063, 0.608], ["O", 0.1789, 0.251, 0.9105], ["Zr", 0.7234, 0.5478, 0.3506], ["O", 0.3968, 0.3408, 0.8453], ["Ge", 0.5152, 0.1059, 0.7734], ["O", 0.0164, 0.9519, 0.5765], ["Ge", 0.5532, 0.7034, 0.4028], ["O", 0.5926, 0.9982, 0.3751], ["Ge", 0.7115, 0.4213, 0.5707], ["Ge", 0.7718, 0.5658, 0.4721], ["O", 0.334, 0.7543, 0.3102], ["O", 0.8553, 0.7769, 0.7814], ["O", 0.3791, 0.6054, 0.3971], ["O", 0.8281, 0.9937, 0.3485], ["O", 0.8979, 0.8996, 0.2648], ["Ge", 0.9615, 0.1899, 0.8096], ["O", 0.9304, 0.8115, 0.3608], ["O", 0.2838, 0.5775, 0.6956], ["Ge", 0.7546, 0.0596, 0.7362], ["O", 0.2817, 0.3452, 0.6585], ["O", 0.1859, 0.821, 0.5231], ["O", 0.564, 0.9913, 0.5093], ["O", 0.1438, 0.7513, 0.3788], ["O", 0.3133, 0.7582, 0.8999], ["Ge", 0.3631, 0.4819, 0.698], ["O", 0.7864, 0.8319, 0.6386], ["Ge", 0.9544, 0.138, 0.4625], ["O", 0.8784, 0.6058, 0.4207], ["O", 0.4271, 0.3858, 0.5337], ["O", 0.9258, 0.1619, 0.7494], ["Ge", 0.9529, 0.0438, 0.5488], ["O", 0.5773, 0.2616, 0.5546], ["Ge", 0.9398, 0.8363, 0.6249], ["Ge", 0.6963, 0.7914, 0.4883], ["O", 0.5298, 0.5895, 0.6784], ["O", 0.8254, 0.1686, 0.449], ["O", 0.1253, 0.4805, 0.3302], ["Zr", 0.6244, 0.0595, 0.4423], ["O", 0.8481, 0.1613, 0.2078], ["Ge", 0.2343, 0.7569, 0.5706], ["O", 0.843, 0.2698, 0.2984], ["O", 0.509, 0.2539, 0.774], ["O", 0.8993, 0.2948, 0.8314], ["O", 0.3111, 0.1083, 0.5038], ["Ge", 0.4099, 0.2276, 0.5466], ["O", 0.2547, 0.338, 0.3491], ["O", 0.3223, 0.7108, 0.8018], ["Ge", 0.3561, 0.243, 0.6561], ["O", 0.5277, 0.6318, 0.4739], ["Ge", 0.7815, 0.6046, 0.7659], ["O", 0.1013, 0.0736, 0.3235], ["O", 0.6746, 0.7083, 0.2054], ["O", 0.2642, 0.8555, 0.622], ["O", 0.8514, 0.0735, 0.5865], ["O", 0.4446, 0.9914, 0.8212], ["O", 0.6924, 0.9011, 0.7634], ["Ge", 0.4689, 0.4035, 0.277], ["Ge", 0.1437, 0.5834, 0.7166], ["O", 0.3957, 0.9718, 0.735], ["O", 0.0596, 0.1663, 0.4145], ["O", 0.651, 0.9886, 0.2752], ["O", 0.1936, 0.7532, 0.7305], ["O", 0.3697, 0.7399, 0.552], ["O", 0.0528, 0.1933, 0.5159], ["O", 0.5685, 0.4172, 0.227], ["O", 0.8851, 0.5533, 0.3188], ["Zr", 0.3295, 0.5853, 0.329], ["Ge", 0.9853, 0.6265, 0.2689], ["Ge", 0.2513, 0.3474, 0.859], ["O", 0.5657, 0.762, 0.3407], ["Ge", 0.9357, 0.942, 0.3253], ["O", 0.3593, 0.952, 0.4377], ["Ge", 0.7391, 0.956, 0.6282], ["Ge", 0.7819, 0.8675, 0.8076], ["O", 0.1063, 0.5917, 0.5817], ["O", 0.8941, 0.0259, 0.8352], ["O", 0.8656, 0.9695, 0.492], ["O", 0.5745, 0.9145, 0.6125], ["Ge", 0.472, 0.379, 0.789], ["O", 0.3643, 0.409, 0.7532], ["O", 0.2969, 0.5142, 0.871], ["O", 0.6496, 0.8114, 0.5449], ["O", 0.8588, 0.5191, 0.7912], ["Ge", 0.2407, 0.8277, 0.3267], ["O", 0.1226, 0.7903, 0.2804], ["O", 0.6615, 0.6389, 0.3969], ["O", 0.9309, 0.6868, 0.6053], ["O", 0.0749, 0.4714, 0.7638], ["O", 0.6782, 0.1511, 0.7564], ["Ge", 0.6573, 0.9375, 0.3331], ["H", 0.5962, 0.5006, 0.2098], ["H", 0.9287, 0.1668, 0.2214], ["H", 0.6024, 0.7109, 0.2226], ["H", 0.6373, 0.2802, 0.2319], ["H", 0.1175, 0.1584, 0.9017], ["H", 0.6304, 0.6773, 0.8449], ["H", 0.1973, 0.9166, 0.8362], ["H", 0.3896, 0.8387, 0.8869]]}, "structure_after_r2scan": {"lattice_angstrom": [[11.424, 0.0, 0.0], [-5.712, 9.894, 0.0], [0.0, 0.0, 28.101]], "sites_fractional": [["W", 0.1876, 0.727, 0.0576], ["Se", 0.8543, 0.393, 0.9985], ["Se", 0.8533, 0.3935, 0.1177], ["W", 0.3543, 0.0607, 0.0581], ["Se", 0.021, 0.7268, 0.998], ["Se", 0.0214, 0.727, 0.117], ["W", 0.1877, 0.2276, 0.058], ["Se", 0.8539, 0.8941, 0.9983], ["Se", 0.8545, 0.8933, 0.1172], ["W", 0.3538, 0.5603, 0.0579], ["Se", 0.0192, 0.2267, 0.9994], ["Se", 0.0211, 0.2267, 0.1175], ["W", 0.5196, 0.8934, 0.0574], ["Se", 0.1864, 0.5589, 0.9986], ["Se", 0.1875, 0.5609, 0.1175], ["W", 0.521, 0.3933, 0.058], ["Se", 0.1876, 0.0608, 0.9986], ["Se", 0.1869, 0.06, 0.1173], ["W", 0.6874, 0.7272, 0.0577], ["Se", 0.3553, 0.3945, 0.999], ["Se", 0.3546, 0.3942, 0.1177], ["W", 0.8533, 0.0598, 0.0583], ["Se", 0.5201, 0.7264, 0.9981], ["Se", 0.5204, 0.7275, 0.1168], ["W", 0.6871, 0.2269, 0.058], ["Se", 0.3536, 0.8948, 0.9985], ["Se", 0.3538, 0.8935, 0.1173], ["W", 0.8548, 0.5599, 0.0576], ["Se", 0.5208, 0.227, 0.9984], ["Se", 0.5207, 0.2267, 0.1176], ["W", 0.0206, 0.8934, 0.0576], ["Se", 0.6876, 0.5601, 0.9983], ["Se", 0.6885, 0.5602, 0.1165], ["W", 0.0201, 0.3935, 0.0585], ["Se", 0.6875, 0.0604, 0.9983], ["Se", 0.6848, 0.0585, 0.1169], ["O", 0.6591, 0.5133, 0.6012], ["O", 0.3431, 0.985, 0.3378], ["O", 0.7068, 0.6419, 0.2996], ["O", 0.6242, 0.5314, 0.793], ["O", 0.5474, 0.3798, 0.3291], ["O", 0.1367, 0.2682, 0.8124], ["Ge", 0.7926, 0.7162, 0.2473], ["Ge", 0.3195, 0.8575, 0.7848], ["Ge", 0.2399, 0.9275, 0.481], ["O", 0.3169, 0.2371, 0.2653], ["O", 0.778, 0.0613, 0.6719], ["O", 0.8862, 0.643, 0.2271], ["Ge", 0.9714, 0.5492, 0.6202], ["O", 0.3145, 0.3595, 0.4475], ["O", 0.2891, 0.103, 0.6962], ["Ge", 0.6274, 0.5087, 0.6627], ["O", 0.179, 0.8659, 0.8061], ["O", 0.6013, 0.17, 0.2429], ["O", 0.6007, 0.4198, 0.4596], ["Ge", 0.3995, 0.0659, 0.3927], ["Ge", 0.2537, 0.6316, 0.855], ["O", 0.5612, 0.1705, 0.415], ["Ge", 0.9713, 0.4625, 0.8091], ["Zr", 0.2329, 0.9121, 0.6819], ["Ge", 0.0077, 0.3661, 0.289], ["Ge", 0.1796, 0.2179, 0.2979], ["O", 0.0455, 0.8706, 0.6728], ["O", 0.8096, 0.4782, 0.5206], ["O", 0.014, 0.4863, 0.2472], ["Ge", 0.0149, 0.7551, 0.406], ["O", 0.0837, 0.8758, 0.4516], ["O", 0.3196, 0.153, 0.6024], ["O", 0.4084, 0.5078, 0.2812], ["Ge", 0.2326, 0.2387, 0.4043], ["O", 0.0735, 0.2615, 0.2672], ["O", 0.0129, 0.5399, 0.6787], ["O", 0.0774, 0.5619, 0.8553], ["O", 0.7662, 0.5743, 0.7024], ["O", 0.5259, 0.3336, 0.6727], ["O", 0.7945, 0.7021, 0.4953], ["O", 0.639, 0.8398, 0.4401], ["O", 0.6643, 0.7696, 0.8485], ["Ge", 0.5359, 0.8589, 0.5538], ["O", 0.2897, 0.1252, 0.406], ["Ge", 0.4643, 0.4412, 0.479], ["Ge", 0.7333, 0.144, 0.2577], ["O", 0.8241, 0.3949, 0.61], ["O", 0.1815, 0.2621, 0.9105], ["Zr", 0.7209, 0.5376, 0.3509], ["O", 0.3947, 0.3299, 0.8426], ["Ge", 0.5241, 0.1093, 0.7691], ["O", 0.0185, 0.9359, 0.5743], ["Ge", 0.5502, 0.6893, 0.403], ["O", 0.5924, 0.983, 0.3757], ["Ge", 0.7097, 0.4074, 0.5719], ["Ge", 0.7668, 0.5485, 0.4733], ["O", 0.3304, 0.7387, 0.3125], ["O", 0.8529, 0.7756, 0.7786], ["O", 0.3764, 0.5903, 0.3985], ["O", 0.8271, 0.9736, 0.3511], ["O", 0.9023, 0.8839, 0.2662], ["Ge", 0.9628, 0.1884, 0.8086], ["O", 0.9292, 0.7968, 0.3633], ["O", 0.2864, 0.576, 0.6942], ["Ge", 0.7641, 0.0638, 0.7322], ["O", 0.2818, 0.3408, 0.6579], ["O", 0.1875, 0.7994, 0.5223], ["O", 0.5581, 0.9755, 0.5104], ["O", 0.1414, 0.7343, 0.3808], ["O", 0.3092, 0.7529, 0.8998], ["Ge", 0.3645, 0.4796, 0.6966], ["O", 0.7899, 0.8219, 0.6376], ["Ge", 0.9511, 0.1199, 0.4609], ["O", 0.875, 0.5901, 0.4225], ["O", 0.4201, 0.3669, 0.5354], ["O", 0.9331, 0.1655, 0.7478], ["Ge", 0.9545, 0.0264, 0.546], ["O", 0.5741, 0.2465, 0.5578], ["Ge", 0.9419, 0.8243, 0.6236], ["Ge", 0.691, 0.7725, 0.489], ["O", 0.5307, 0.5853, 0.6761], ["O", 0.8209, 0.1503, 0.4498], ["O", 0.1203, 0.4629, 0.3327], ["Zr", 0.6204, 0.0432, 0.4428], ["O", 0.8392, 0.1713, 0.2089], ["Ge", 0.2345, 0.7415, 0.5719], ["O", 0.8397, 0.2497, 0.3042], ["O", 0.5221, 0.2595, 0.7708], ["O", 0.898, 0.2931, 0.8289], ["O", 0.3095, 0.0885, 0.5068], ["Ge", 0.4064, 0.2108, 0.5489], ["O", 0.2547, 0.3229, 0.3496], ["O", 0.3288, 0.7134, 0.8007], ["Ge", 0.3533, 0.2362, 0.6575], ["O", 0.5224, 0.6145, 0.4777], ["Ge", 0.7827, 0.6029, 0.7649], ["O", 0.1021, 0.0597, 0.3253], ["O", 0.6799, 0.7134, 0.2051], ["O", 0.2645, 0.8464, 0.6214], ["O", 0.8552, 0.0606, 0.5831], ["O", 0.4588, 0.9989, 0.8178], ["O", 0.6946, 0.9034, 0.7584], ["Ge", 0.467, 0.3924, 0.2776], ["Ge", 0.1481, 0.5832, 0.7168], ["O", 0.4029, 0.9713, 0.7323], ["O", 0.0565, 0.1513, 0.4129], ["O", 0.6563, 0.9737, 0.2761], ["O", 0.2, 0.7533, 0.7295], ["O", 0.3713, 0.7237, 0.5557], ["O", 0.0539, 0.1757, 0.5132], ["O", 0.5806, 0.4189, 0.231], ["O", 0.881, 0.5385, 0.3213], ["Zr", 0.3229, 0.5677, 0.3306], ["Ge", 0.9778, 0.6087, 0.2702], ["Ge", 0.2542, 0.3456, 0.8577], ["O", 0.5635, 0.7475, 0.3419], ["Ge", 0.9367, 0.9259, 0.3262], ["O", 0.3581, 0.9372, 0.4384], ["Ge", 0.7464, 0.9486, 0.6265], ["Ge", 0.7778, 0.866, 0.8041], ["O", 0.1064, 0.5771, 0.5838], ["O", 0.8886, 0.0225, 0.8323], ["O", 0.8649, 0.9508, 0.4899], ["O", 0.5806, 0.9078, 0.6132], ["Ge", 0.4744, 0.376, 0.7875], ["O", 0.3679, 0.4067, 0.7513], ["O", 0.3086, 0.5162, 0.8653], ["O", 0.6514, 0.8013, 0.5457], ["O", 0.867, 0.5241, 0.7897], ["Ge", 0.2349, 0.8103, 0.3278], ["O", 0.1154, 0.7723, 0.2825], ["O", 0.6594, 0.6252, 0.4003], ["O", 0.9316, 0.6745, 0.6043], ["O", 0.0812, 0.4715, 0.7638], ["O", 0.684, 0.1547, 0.7484], ["Ge", 0.6591, 0.9227, 0.334], ["H", 0.5642, 0.4549, 0.2023], ["H", 0.9125, 0.155, 0.2165], ["H", 0.6118, 0.7268, 0.2206], ["H", 0.6251, 0.261, 0.2335], ["H", 0.1694, 0.1722, 0.9123], ["H", 0.6257, 0.6744, 0.8414], ["H", 0.2042, 0.9203, 0.8346], ["H", 0.4068, 0.803, 0.902]]}, "definitions": "The barrier for holes is the channel's valence edge less the insulator's, and that for electrons is the insulator's conduction edge less the channel's. By our own rule, the glass's valence edge passes over one filled level for every 20 anions, which in oxides usually puts it 0.2 to 0.7 eV under the highest, and with nitrogen can put it further. Its conduction edge passes over up to as many empty levels that are spread over fewer than ten atoms.", "run_times": ["r²SCAN and HSE06 on the channel in our DFT code, 2 runs (3 to 12 atoms): 24 to 45 s each on 16 vCPUs (AMD EPYC, Intel Xeon).", "melt, quench and vibrations of the glass with PET-MAD, 6 runs (114 atoms): 2,086 to 2,244 s each on 4 vCPUs (AMD EPYC).", "r²SCAN relaxation of the glass in our DFT code, 6 runs (114 atoms): 181 to 609 s each on 16 vCPUs (AMD EPYC, Intel Xeon).", "levels of the glass in our DFT code, once with HSE06 and twice with dielectric-dependent PBE0, 6 runs (114 atoms): 412 to 1,887 s each on 16 vCPUs (AMD EPYC, Intel Xeon).", "melt and quench of the film with PET-MAD, 16 runs (144 atoms): 1,118 to 3,330 s each on 4 vCPUs (AMD EPYC, Intel Xeon).", "relaxation of the sheet on the film with PET-MAD and D3, 16 runs (180 atoms): 287 to 1,591 s each on 4 vCPUs (AMD EPYC, Intel Xeon).", "r²SCAN+rVV10 relaxation of the stack in our DFT code, 16 runs (180 atoms): 99 to 253 s each on 16 vCPUs (AMD EPYC, Intel Xeon)."]}